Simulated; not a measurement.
{"formula": "RhSnTe", "space_group": "P2_1/c", "property": "elastic stiffness", "method": {"name": "r²SCAN, from the stresses under strains of about 1% with the atoms relaxed, at 0 K", "program": "dft", "known_error": "In our tests of r²SCAN on semiconductors and insulators without moments, the bulk modulus was typically 6% from the measured one (167 crystals), and the shear modulus 4%, mostly too high (57)."}, "notes": ["The constants are the independent ones, in Voigt's notation, with x along a and y in the plane of a and b.", "The first three moduli are a polycrystal's, as Hill's means of Reuss's and Voigt's bounds, and they give the sound speeds and the Debye temperature. The hydrostatic bulk modulus is a single crystal's, in the limit of zero pressure. The minimum conductivity is Cahill's estimate of what vibrations alone would carry in the same solid fully disordered, at high temperature, and isn't the crystal's.", "An elastically stable crystal can still have unstable vibrations.", "The values leave out spin–orbit coupling."], "caution": "The crystal's structure or ground state is in some doubt; see the notes after the results.", "structure": {"cell": {"a": 6.723, "b": 6.642, "c": 6.815, "beta": 116.92}, "sites": [["Rh", "4e", 0.234, 0.0024, 0.2162], ["Sn", "4e", 0.1506, 0.6517, 0.3344], ["Te", "4e", 0.3441, 0.1283, 0.6316]], "relaxed_in": "r²SCAN", "starting_structure": "a calculated one from the Open Quantum Materials Database"}, "values": {"bulk_modulus_GPa": 102, "shear_modulus_GPa": 59.3, "young_modulus_GPa": 149, "poisson_ratio": 0.26, "elastically_stable": true, "elastic_constants_GPa": {"C11": 176, "C12": 61.5, "C13": 63.8, "C22": 221, "C23": 59.4, "C33": 167, "C44": 56.6, "C55": 52.9, "C66": 76.4, "C15": 6.1, "C25": -12.7, "C35": -22.3, "C46": -21.4}, "density_g_per_cm3": 8.55, "hydrostatic_bulk_modulus_GPa": 101, "bulk_modulus_bounds_GPa": [101, 104], "shear_modulus_bounds_GPa": [56.1, 62.5], "universal_anisotropy_index": 0.6, "bulk_over_shear_modulus": 1.72, "young_moduli_along_x_y_z_GPa": [140, 188, 128], "linear_compressibilities_along_x_y_z_per_TPa": [3.2, 2.65, 4.09], "longitudinal_sound_speed_km_per_s": 4.6, "transverse_sound_speed_km_per_s": 2.63, "mean_sound_speed_km_per_s": 2.93, "debye_temperature_K": 308, "minimum_lattice_thermal_conductivity_W_per_m_K": 0.69}, "ground_state": {"method": "r²SCAN", "program": "dft", "energy_above_hull_meV_per_atom": 0, "magnetic_order": "none"}, "notes_on_the_results": {"notes": ["The remaining notes are on the crystal's structure and ground state.", "Learned potentials relaxed some other structures of this formula and put them higher, and DFT didn't calculate them, so one may still be lower.", "In r²SCAN, a gap as narrow as this crystal's is often half the real one, or less."]}, "run_times": {"this_property": ["r²SCAN relaxation in a fixed cell for the elastic constants, 8 runs (12 atoms, 192 k-points): from 62 s (4 steps) to 4.0 min (5 steps) on 4 vCPUs, summing to 14 min."]}}